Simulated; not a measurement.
{"formula": "CsMnBr3", "space_group": "P6_3/mmc", "property": "the elastic constants, and the bulk, shear and Young's moduli", "method": {"name": "small strains, starting from the crystal as relaxed in BEEF-vdW", "program": "VASP 6.6.1", "run_in": "BEEF-vdW", "as_run": ["VASP strained the relaxed crystal, in BEEF-vdW."], "in_general": "The cell is strained slightly along each independent direction, its atoms are relaxed, and the elastic constants are read from the stresses, in the ground state's own method and magnetic order. The moduli are Hill's means for a dense polycrystal at 0 K. They say how a perfect crystal gives at first, and nothing of when it yields or breaks. Our DFT code, VASP or ABINIT gives the forces and stresses, and our own scripts fit the constants to them. Outside our DFT code they also relax the atoms, and they correct VASP's stress for its cutoff."}, "notes": ["VASP strained the relaxed crystal, in BEEF-vdW."], "caution": "Some of these results are doubtful; see the notes after them.", "structure": {"cell": {"a": 7.925, "c": 6.619}, "sites": [["Cs", "2c", "1/3", "2/3", 0.25], ["Mn", "2a", 0, 0, 0], ["Br", "6h", 0.8419, 0.6838, 0.25]], "relaxed_in": "BEEF-vdW", "starting_structure": "a measured one from the Crystallography Open Database"}, "values": {"bulk_modulus_in_GPa": 13, "shear_modulus_in_GPa": 6, "Young's_modulus_in_GPa": 14}, "notes_on_the_results": {"notes": ["Elastic constants in GPa (atoms relaxed under strains of about 1%, x along a and y in the plane of a and b): C₁₁ = 21.6, C₁₂ = 8.0, C₁₃ = 5.0, C₃₃ = 35.1, C₄₄ = 2.7.", "A polycrystal, by Hill's mean: bulk modulus 12.5 GPa, shear modulus 5.5 GPa, Young's modulus 14.4 GPa, Poisson's ratio 0.31. The crystal is so anisotropic that the mean is only a rough guide, since Reuss's and Voigt's bounds put the shear modulus between 4.5 and 6.5 GPa."]}, "run_times": {"this_calculation": ["The learned potential PET-OMat, finite-difference Hessian to precondition DFT's relaxation, 5 runs (10 atoms): 8 to 10 s each on 4 vCPUs (Intel Xeon), summing to 45 s.", "VASP, BEEF-vdW relaxation in a fixed cell for the elastic constants, 5 runs (10 atoms, 80 k-points, spin-polarised): from 2.1 min (1 step) to 11 min (3 steps) on 16 vCPUs, summing to 34 min.", "Together these used 9.2 vCPU-hours."]}}